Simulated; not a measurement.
{"formula": "CaHfSi2O7", "space_group": "C2", "property": "effective masses", "method": {"name": "r²SCAN without spin–orbit coupling or phonons, as the bare bands' conductivity masses, averaged over each edge's carriers at 300 K", "program": "The DFT code and BoltzTraP2 26.3.1", "known_error": "We have no test on bands as narrow as its holes', whose masses depend strongly on the functional, and whose real carriers often hop as small polarons, while in our tests the electrons' masses of 12 semiconductors were 8% off HSE06's."}, "notes": ["A carrier's mass is the harmonic mean over directions.", "The distance to the next band is the least at one k-point, among the states within 0.1 eV of the edge.", "The remaining notes are on the crystal's structure and ground state.", "The gap in r²SCAN is typically 20 to 30% too narrow, by our tests."], "structure": {"cell": {"a": 6.847, "b": 8.626, "c": 4.679, "beta": 101.55}, "sites": [["Ca", "2a", 0, 0, 0], ["Hf", "2a", 0, 0.6081, 0], ["Si", "4c", 0.2127, 0.2841, 0.4188], ["O", "2b", 0, 0.2288, 0.5], ["O", "4c", 0.1249, 0.7915, 0.2793], ["O", "4c", 0.1874, 0.4464, 0.2377], ["O", "4c", 0.2336, 0.6452, 0.7883]], "relaxed_in": "r²SCAN", "starting_structure": "a calculated one from the Open Quantum Materials Database"}, "values": {"electron_mass_mₑ": 0.7, "electron_masses_by_direction_mₑ": {"at 16° from a": 0.6, "along b": 0.74, "at 16° from the normal to the ab plane": 0.78}, "electron_density_of_states_mass_mₑ": 0.66, "effective_density_of_conduction_states_at_300_K_per_cm3": 1.4e+19, "conduction_bottom_at": "Γ", "distance_to_the_next_conduction_band_eV": 0.48, "hole_mass_mₑ": 3.7, "hole_masses_by_direction_mₑ": {"at 4° from [10−1]": 2.5, "along b": 4.5, "at 25° from [101]": 5.2}, "hole_density_of_states_mass_mₑ": 5.2, "effective_density_of_valence_states_at_300_K_per_cm3": 3e+20, "valence_top_at": "Γ", "distance_to_the_next_valence_band_eV": 0.14}, "ground_state": {"method": "r²SCAN", "program": "dft", "energy_above_hull_meV_per_atom": 1, "magnetic_order": "none"}, "run_times": {"this_property": ["r²SCAN single point with band energies, 2 runs (11 atoms, 75 k-points): 20 s (bands at 114 k-points) and 24 s (bands at 120 k-points) on 4 vCPUs (AMD EPYC).", "r²SCAN single point with band energies, 3 runs (11 atoms, 75 k-points): from 11 s to 16 s (both of those: bands at 320 k-points) on 16 vCPUs (AMD EPYC), summing to 41 s.", "BoltzTraP2, band interpolation and Boltzmann transport (11 atoms, 6 bands, 492 irreducible k-points): 8 s on 4 vCPUs (Intel Xeon).", "Together these used 14 vCPU-minutes."]}}